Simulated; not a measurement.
{"material": "amorphous Ge₈Se₉₂", "family": "selector and phase-change alloys", "design": {"base": "Se", "second": "Ge", "second_percent": 8, "third": null, "third_percent": 0, "fourth": null, "fourth_percent": 0}, "nominal_atomic_percent": {"Ge": 8.0, "Se": 92.0}, "method": "One cell of this glass, which learned potentials quenched from the melt and DFT then relaxed. One cell's values scatter about the glass's. The melts were cooled under a load, which was chosen to bring six trial glasses near their measured densities. So fast a quench leaves more disorder than a real glass has, and the composition may really crystallise or unmix. VASP then calculated the cells in r²SCAN+rVV10 at one k-point, without spin. A cell counts as relaxed if no force is over 0.15 eV/Å. A learned potential proposes how the ions follow a strain or a field, and directions in which it slides are pinned. That can leave one cell's modulus a fifth too high. The moduli are Voigt's averages, an upper bound. Neighbours are counted within 0.4 Å of the sum of their covalent radii but not across four-membered rings, and their means are over the atoms. The mean bond length averages each kind of bond's median. The formation energy is from the elements' crystals and molecules, whose runs had their own cutoff and k-meshes, with no correction. The electrons' responses are plain r²SCAN's. The spectrum is of independent electrons on a finer mesh, with the empty bands raised by HSE06's shift. Tauc's line is fitted where α is 100,000 to 400,000 per cm. The index is at 1550 nm, from that spectrum alone. The index leaves out the defects' absorption, below the Tauc gap or under 0.25 eV in r²SCAN. A nearly gapless cell's index can be a fifth from the others'.", "check_against_measurements": {"summary": "Against measurements on chalcogenide films and glasses, this method's mean error, and its root-mean-square error in a change, were: density 3% low and 4% (32 cases, and 1 with no value); Young's modulus 14% low and 20% (32 cases); index 7% high and 11% (18 cases); dielectric constant κ 4% high and 24% (8 cases, and 2 with no value); Tauc gap 22% low and 29% (27 cases). Over amorphous materials of all sorts, they were 1% high and 2% for 50 bond lengths, and 1% high and 13% for 53 coordination numbers. Between like materials the Tauc gap did no better than predicting no change. There were too few cases to judge dielectric constant κ. No formation energy or thermal conductivity was compared.", "properties": {"density": {"bar": "met", "least_change_taken_as_resolved": "10%"}, "Young's modulus": {"bar": "missed, with an error in a change of 20%, against a bar of 13% and 44% for predicting no change", "least_change_taken_as_resolved": "22%"}, "refractive index": {"bar": "missed, with an error in a change of 11%, against a bar of 3.5% and 22% for predicting no change", "least_change_taken_as_resolved": "13%"}, "mean bond length": {"bar": "missed, with an error in a change of 2.7% among films, against a bar of 2% and 22% for predicting no change", "least_change_taken_as_resolved": "4%"}, "mean coordination number": {"bar": "missed, with an error in a change of 13% (15% among films), against a bar of 10% and 69% for predicting no change", "least_change_taken_as_resolved": "17%"}}, "failed": {"Tauc gap, between like materials": "an error in a change of 29%, against a bar of 9% and 24% for predicting no change"}}, "atoms_in_the_cell": {"Ge": 8, "Se": 92}, "density_g_per_cm3": 4.228, "youngs_modulus_gpa": 10.995, "mean_coordination": 2.16, "mean_bond_length_angstrom": 2.366, "formation_energy_ev_per_atom": 0.012, "bulk_modulus_gpa": 10.29, "shear_modulus_gpa": 4.159, "failures": [], "structure_from_the_learned_potential": {"cubic_cell_side_angstrom": 14.584, "positions_angstrom": {"Ge": [[4.292, 5.646, 10.517], [13.52, 5.63, 1.06], [6.619, 2.502, 12.373], [9.171, 12.454, 7.102], [10.77, 11.84, 2.637], [12.677, 13.415, 9.334], [11.749, 7.523, 11.803], [9.102, 7.459, 10.261]], "Se": [[0.882, 2.699, 0.349], [11.746, 2.033, 10.598], [0.201, 0.277, 5.178], [8.839, 6.11, 8.283], [12.491, 4.29, 13.926], [0.921, 3.287, 7.079], [13.68, 6.43, 10.91], [8.569, 0.066, 14.081], [4.945, 0.201, 9.416], [10.82, 9.075, 10.257], [14.095, 7.745, 0.092], [9.6, 2.374, 6.654], [1.033, 12.295, 13.707], [5.852, 2.607, 6.804], [13.067, 6.486, 4.658], [6.995, 8.546, 10.574], [7.601, 10.733, 7.473], [1.154, 4.762, 1.501], [6.762, 2.45, 2.276], [13.712, 10.477, 11.178], [1.429, 0.931, 6.987], [11.358, 11.515, 6.867], [2.514, 7.474, 4.921], [9.915, 6.007, 11.975], [9.193, 3.903, 4.92], [9.789, 2.028, 13.717], [1.62, 14.093, 12.329], [12.426, 0.099, 14.187], [10.957, 6.054, 7.36], [9.127, 13.944, 8.99], [9.309, 7.202, 1.34], [12.043, 5.269, 2.893], [11.182, 0.589, 1.591], [5.672, 12.599, 9.871], [1.197, 4.026, 4.874], [11.378, 7.778, 5.616], [6.159, 10.806, 13.311], [10.608, 12.787, 10.397], [6.385, 0.48, 7.497], [12.061, 13.753, 3.209], [3.912, 12.512, 1.102], [1.897, 8.159, 2.762], [8.66, 11.864, 3.774], [13.657, 0.667, 10.49], [7.193, 0.189, 12.17], [7.246, 7.357, 5.866], [3.943, 9.942, 7.8], [7.21, 9.813, 0.611], [4.465, 3.267, 13.117], [5.572, 0.891, 3.559], [3.353, 7.487, 11.658], [13.895, 11.079, 4.253], [12.197, 3.636, 8.958], [1.052, 11.61, 2.762], [8.026, 3.6, 13.958], [4.201, 6.08, 8.202], [4.419, 6.655, 0.523], [2.642, 6.405, 13.62], [6.307, 7.493, 3.694], [7.703, 10.587, 11.597], [7.067, 3.322, 10.201], [11.947, 2.469, 6.94], [8.992, 2.491, 3.037], [6.027, 12.312, 2.186], [4.172, 0.081, 0.224], [8.783, 13.767, 5.137], [13.655, 7.418, 8.763], [3.353, 3.492, 11.084], [1.685, 0.722, 3.308], [3.963, 14.082, 12.546], [2.665, 11.189, 6.252], [0.644, 13.785, 1.907], [14.541, 3.587, 12.984], [8.705, 9.142, 6.028], [3.838, 8.692, 1.53], [1.137, 8.48, 8.588], [1.115, 10.358, 12.373], [12.06, 8.604, 13.951], [8.214, 7.951, 14.027], [4.253, 12.639, 5.411], [3.218, 5.248, 4.665], [5.265, 11.028, 3.955], [1.876, 6.223, 8.129], [7.625, 5.98, 2.466], [3.823, 11.135, 9.8], [14.263, 11.637, 9.203], [4.317, 2.145, 5.067], [12.189, 9.957, 3.081], [10.176, 11.724, 0.331], [12.335, 12.308, 14.213], [12.217, 13.709, 7.004], [6.653, 5.502, 10.951]]}}, "structure_relaxed_by_dft": {"cubic_cell_side_angstrom": 14.552, "positions_angstrom": {"Ge": [[4.275, 5.677, 10.445], [13.5, 5.632, 1.13], [6.571, 2.516, 12.249], [9.202, 12.414, 7.108], [10.724, 11.825, 2.672], [12.683, 13.396, 9.377], [11.766, 7.45, 11.841], [9.092, 7.512, 10.302]], "Se": [[0.897, 2.705, 0.35], [11.7, 2.067, 10.551], [0.66, 0.079, 5.372], [8.684, 6.313, 8.252], [12.427, 4.284, 14.004], [0.908, 3.315, 7.063], [13.716, 6.365, 10.99], [8.479, 14.457, 13.794], [4.835, 14.536, 9.26], [10.906, 9.017, 10.254], [14.06, 7.771, 0.187], [9.477, 2.41, 6.681], [0.921, 12.392, 13.727], [5.85, 2.528, 6.833], [13.038, 6.484, 4.75], [7.094, 8.735, 10.746], [7.531, 10.727, 7.258], [1.19, 4.779, 1.47], [6.9, 2.173, 2.186], [13.754, 10.401, 11.205], [1.749, 1.072, 7.126], [11.372, 11.447, 6.893], [2.481, 7.541, 4.923], [9.911, 5.951, 11.928], [9.048, 3.915, 4.912], [9.74, 1.861, 13.54], [1.531, 14.137, 12.284], [12.391, 0.01, 14.144], [10.749, 6.092, 7.233], [9.117, 13.877, 9.013], [9.364, 7.146, 1.337], [12.044, 5.22, 2.993], [11.137, 0.522, 1.542], [5.601, 12.377, 9.796], [1.252, 4.016, 4.838], [11.291, 7.829, 5.54], [6.453, 11.077, 13.388], [10.623, 12.813, 10.473], [6.328, 0.354, 7.379], [12.069, 13.7, 3.197], [3.853, 12.395, 0.96], [1.76, 8.2, 2.786], [8.604, 11.995, 3.795], [13.639, 0.734, 10.487], [7.07, 0.199, 11.925], [7.181, 7.346, 5.74], [3.807, 9.759, 7.664], [7.183, 9.739, 0.724], [4.457, 3.296, 13.068], [5.647, 0.78, 3.599], [3.285, 7.545, 11.515], [13.871, 11.002, 4.253], [12.127, 3.667, 8.894], [0.959, 11.577, 2.658], [8.009, 3.453, 13.899], [4.188, 6.026, 8.106], [4.32, 6.816, 0.453], [2.59, 6.453, 13.487], [6.294, 7.384, 3.54], [8.036, 10.711, 11.761], [7.082, 3.445, 10.131], [11.831, 2.507, 6.881], [9.069, 2.459, 3.047], [5.914, 12.272, 2.188], [4.045, 0.064, 0.212], [8.904, 13.85, 5.204], [13.582, 7.271, 8.795], [3.304, 3.555, 11.049], [2.102, 0.45, 3.433], [3.88, 14.125, 12.48], [2.541, 11.193, 6.255], [0.599, 13.875, 2.109], [14.452, 3.581, 12.993], [8.613, 9.187, 5.729], [3.648, 8.804, 1.522], [1.03, 8.43, 8.529], [1.147, 10.412, 12.481], [11.996, 8.559, 13.978], [8.218, 7.951, 14.026], [4.229, 12.609, 5.561], [3.209, 5.317, 4.623], [5.215, 11.062, 4.024], [1.849, 6.174, 8.122], [7.676, 5.874, 2.401], [3.781, 10.898, 9.711], [14.291, 11.632, 9.27], [4.426, 2.249, 4.932], [12.137, 9.92, 3.084], [10.066, 11.664, 0.375], [12.191, 12.163, 14.082], [12.281, 13.627, 7.033], [6.6, 5.586, 11.013]]}}, "run_times": ["melt and quench on a learned NEP in LAMMPS, and an anneal on PET-MAD-S 1.6, 6 runs (100 atoms): 702 to 1,463 s each on 4 vCPUs (AMD EPYC, Intel Xeon).", "r²SCAN+rVV10 relaxation in VASP, 6 runs (100 atoms): 547 to 2,781 s each on 16 vCPUs (AMD EPYC, Intel Xeon).", "r²SCAN response to a field in VASP, with no result, 2 runs: 156 to 4,173 s each on 16 vCPUs (AMD EPYC, Intel Xeon).", "r²SCAN+rVV10 elastic constants in VASP, 6 runs (100 atoms): 641 to 1,392 s each on 16 vCPUs (AMD EPYC, Intel Xeon).", "HSE06 levels in VASP, 4 runs (100 atoms): 151 to 530 s each on 16 vCPUs (AMD EPYC, Intel Xeon).", "r²SCAN optical spectrum in VASP, 4 runs (100 atoms): 411 to 711 s each on 16 vCPUs (Intel Xeon).", "r²SCAN response to a field in VASP, 2 runs (100 atoms): 1,929 to 1,934 s each on 16 vCPUs (AMD EPYC, Intel Xeon).", "r²SCAN+rVV10 force constants in VASP, 2 runs (100 atoms): 396 to 436 s each on 16 vCPUs (AMD EPYC, Intel Xeon)."]}